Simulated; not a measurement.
{"formula": "ZrTi6Sb6", "space_group": "P6/mmm", "property": "electric field gradients and quadrupole couplings", "method": {"name": "r²SCAN", "program": "dft", "known_error": "In our tests on 74 crystals, 83 quadrupole couplings of various elements lay typically 10% from the measured ones, and within 25% four times in five, though small ones can be far off."}, "notes": ["The gradients are for atoms at rest. Vzz is the tensor's principal value of largest size. A coupling is the size of eQVzz/h, for the isotope's tabulated quadrupole moment Q (Stone, IAEA, INDC(NDS)-0833, 2021). A site's number counts its element's sites in the structure's order.", "Spin–orbit coupling is left out, which can move the gradients at and beside Sb. In our tests it moved some heavy elements' by next to nothing, and Bi's in Bi₂Se₃ by over half."], "caution": "Some of these results are doubtful; see the notes after them.", "structure": {"cell": {"a": 5.676, "c": 9.308}, "sites": [["Zr", "1a", 0, 0, 0], ["Ti", "6i", 0.5, 0, 0.2517], ["Sb", "2c", "1/3", "2/3", 0], ["Sb", "2d", "1/3", "2/3", 0.5], ["Sb", "2e", 0, 0, 0.3119]], "relaxed_in": "r²SCAN", "starting_structure": "a guess, made by putting other elements into another crystal's structure, and relaxing or resizing it with learned potentials"}, "values": {"sites": {"Zr": {"Vzz_1e21_V_per_m2": -9.27, "asymmetry": 0.0, "isotope": "91Zr", "quadrupole_coupling_size_MHz": 39.4, "highest_NQR_line_MHz": 11.8}, "Ti": {"Vzz_1e21_V_per_m2": -4.87, "asymmetry": 0.7, "isotope": "49Ti", "quadrupole_coupling_size_MHz": 29.1, "highest_NQR_line_MHz": 5.9}, "Sb1": {"Vzz_1e21_V_per_m2": -18.3, "asymmetry": 0.0, "Vzz_axis": "along c", "isotope": "121Sb", "quadrupole_coupling_size_MHz": 241, "highest_NQR_line_MHz": 72.2}, "Sb2": {"Vzz_1e21_V_per_m2": -22.8, "asymmetry": 0.0, "Vzz_axis": "along c", "isotope": "121Sb", "quadrupole_coupling_size_MHz": 299, "highest_NQR_line_MHz": 89.7}, "Sb3": {"Vzz_1e21_V_per_m2": 4.37, "asymmetry": 0.0, "Vzz_axis": "along c (towards a neighbouring Zr)", "isotope": "121Sb", "quadrupole_coupling_size_MHz": 57.3, "highest_NQR_line_MHz": 17.2}}}, "ground_state": {"method": "r²SCAN", "program": "dft", "energy_above_hull_meV_per_atom": 0, "magnetic_order": "none"}, "notes_on_the_results": {"notes": ["At Sb3, a coarser mesh of k-points changes the gradient by 5%.", "By Löwdin's projections, Sb1's p orbital along the axis of Vzz holds 1.33 electrons, and the two across it 1.20 each on average; Sb2's p orbital along the axis of Vzz holds 1.32 electrons, and the two across it 1.13 each on average; Sb3's p orbital along the axis of Vzz holds 1.21 electrons, and the two across it 1.25 each on average. These counts move charge from anions to cations, so they compare only between sites with like neighbours, and to about 0.03 electron. In our tests an imbalance of under 0.2 electron followed the gradient poorly.", "At Zr and Ti, a coarser mesh of k-points may change the gradient by up to a quarter, or by 0.04 × 10²¹ V/m² where it is small."]}, "run_times": {"this_property": ["r²SCAN single point with electric field gradients (13 atoms, 847 k-points): 10 s on 16 vCPUs (AMD EPYC).", "r²SCAN single point with electric field gradients (13 atoms, 486 k-points): 32 s on 4 vCPUs (Intel Xeon).", "r²SCAN single point (13 atoms, 486 k-points): 50 s on 4 vCPUs (Intel Xeon).", "Together these used 8.1 vCPU-minutes."]}}